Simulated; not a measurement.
{"material": "amorphous Hf₀.₆Y₀.₄O₁.₈ on InP", "family": "amorphous insulators on silicon, germanium and other cubic channels", "design": {"channel": "InP", "host": "Hf", "guest": "Y", "share": 0.4, "nitrogen": 0}, "what": "one periodic stack of amorphous Hf₀.₆Y₀.₄O₁.₈ and InP(001), with two interfaces", "formula": "Hf30In48Y20O102P40", "method": "A stack is periodic, with two abrupt interfaces on InP(001), and has no native oxide, interlayer, hydrogen or fixed charge. Both of the channel's faces end in In. The insulator has just enough extra anions to take the electrons of the faces' cut bonds. The insulator was melted and quenched between the faces by the learned potential PET-MAD, with every mass set to 25 u, under restraints that keep the channel whole, its back bonds free of anions, the anions apart and the film unpolarised. Then r²SCAN relaxed it for up to about eight steps at one k-point, with the channel's inner planes held, and lined up the two sides by the potentials at their atoms. The insulator's edges are medians over 6 cells of the glass alone, which PET-MAD quenched and r²SCAN relaxed. They are from PBE0 with 1/ε∞ of exact exchange, in one snapshot of PET-MAD's zero-point and 300 K vibrations. The channel's edges are HSE06's at r²SCAN's lattice, with the valence edge raised as spin–orbit coupling raises r²SCAN's. The code is our DFT code, but for the channel's lattice and spin–orbit shift and the glass's ε∞, which are VASP's.", "check_against_measurements": {"summary": "This method failed its check, against internal photoemission from one group on 12 channels and photoemission from seven groups on silicon. Between channels, a change in the insulator's conduction edge over the channel's valence edge was 0.68 eV off (root mean square), where 0.5 was allowed and predicting no change gives 0.70. A change of insulator was 0.69 eV off for electrons, against 0.64, and 0.87 for holes, against 0.92. Without silica, both were about twice as far off as predicting no change. Against internal photoemission, the conduction edges of insulators other than silica lay 0.5 eV too low on silicon, on average, and 0.5 eV too high on germanium. Barriers for holes were 0.7 eV too high on average, and Al₂O₃'s and HfO₂'s on silicon 0.9 to 2.3 eV too high. Nine of the alloy channels weren't compared, SiGe among them. The channel's gap, which the barrier for electrons subtracts, is unchecked, as are the density, the permittivity and the bonds.", "properties": {}}, "caveats": ["The potential feels no long-range field, and it sets where the ions near the interface end up, and so the interface's dipole. Melting eight pairs again in r²SCAN moved their mean barriers by up to 0.7 eV, and the standard errors leave that out.", "A stack has a gap if r²SCAN gives it over 0.3 eV at its one k-point. The others are averaged in, and the mean is unsound if they are the majority.", "By our own rule, a cell is partly crystallised if its cations' strongest Bragg peak is over half a perfect crystal's. Glassy ones have 0.15 to 0.4 of it, and some lie between.", "The hybrid's gaps of these glasses can miss those of real films by about 2 eV either way. Silica's is 9.9 eV against a measured 8.9 (Afanas'ev and Stesmans, 2000)."], "this_stack": {"electron_barrier_ev": 2.415, "hole_barrier_ev": 2.479, "r2scan_gap_at_one_k_point_ev": 1.756}, "mean_of_all_stacks": {"electron_barrier_ev": 2.725, "hole_barrier_ev": 2.173, "percent_with_a_gap": 100.0}, "partly_crystallised": false, "strongest_bragg_peak_of_the_cations": 0.239, "mean_atom_of_the_channel_faces": {"bonds_to_insulator_anions": 2.375, "bonds_to_insulator_cations": 0.0, "bonds_along_the_face": 0.0, "share_with_under_four_bonds": 0.0}, "largest_force_left_ev_angstrom": 0.07, "quench_ps": 13.8, "structure_from_learned_potential": {"lattice_angstrom": [[11.81, 0.0, 0.0], [0.0, 11.81, 0.0], [0.0, 0.0, 32.232]], "sites_fractional": [["In", 0.9798, 0.9769, 0.4623], ["In", 0.2499, 0.2345, 0.4706], ["In", 0.0034, 0.4888, 0.4539], ["In", 0.2531, 0.8197, 0.4724], ["In", 0.4854, 0.9957, 0.4607], ["In", 0.7862, 0.2754, 0.4601], ["In", 0.5289, 0.545, 0.4519], ["In", 0.7746, 0.7591, 0.4498], ["P", 0.1351, 0.3622, 0.4143], ["P", 0.3695, 0.1286, 0.4151], ["P", 0.1256, 0.881, 0.4116], ["P", 0.3631, 0.6423, 0.4182], ["P", 0.631, 0.3794, 0.4166], ["P", 0.8783, 0.125, 0.4144], ["P", 0.6266, 0.886, 0.4144], ["P", 0.8853, 0.6187, 0.4077], ["In", 0.0028, 0.2495, 0.367], ["In", 0.2498, 0.0033, 0.3663], ["In", 0.0072, 0.7527, 0.3654], ["In", 0.2541, 0.5031, 0.3692], ["In", 0.501, 0.2534, 0.3687], ["In", 0.7511, 0.0063, 0.3668], ["In", 0.4988, 0.7532, 0.3686], ["In", 0.7502, 0.4994, 0.3653], ["P", 0.125, 0.125, 0.3206], ["P", 0.375, 0.375, 0.3206], ["P", 0.125, 0.625, 0.3206], ["P", 0.375, 0.875, 0.3206], ["P", 0.625, 0.125, 0.3206], ["P", 0.875, 0.375, 0.3206], ["P", 0.625, 0.625, 0.3206], ["P", 0.875, 0.875, 0.3206], ["In", 0.0, 0.0, 0.2748], ["In", 0.25, 0.25, 0.2748], ["In", 0.0, 0.5, 0.2748], ["In", 0.25, 0.75, 0.2748], ["In", 0.5, 0.0, 0.2748], ["In", 0.75, 0.25, 0.2748], ["In", 0.5, 0.5, 0.2748], ["In", 0.75, 0.75, 0.2748], ["P", 0.125, 0.375, 0.229], ["P", 0.375, 0.125, 0.229], ["P", 0.125, 0.875, 0.229], ["P", 0.375, 0.625, 0.229], ["P", 0.625, 0.375, 0.229], ["P", 0.875, 0.125, 0.229], ["P", 0.625, 0.875, 0.229], ["P", 0.875, 0.625, 0.229], ["In", 0.0, 0.25, 0.1832], ["In", 0.25, 0.0, 0.1832], ["In", 0.0, 0.75, 0.1832], ["In", 0.25, 0.5, 0.1832], ["In", 0.5, 0.25, 0.1832], ["In", 0.75, 0.0, 0.1832], ["In", 0.5, 0.75, 0.1832], ["In", 0.75, 0.5, 0.1832], ["P", 0.125, 0.125, 0.1374], ["P", 0.375, 0.375, 0.1374], ["P", 0.125, 0.625, 0.1374], ["P", 0.375, 0.875, 0.1374], ["P", 0.625, 0.125, 0.1374], ["P", 0.875, 0.375, 0.1374], ["P", 0.625, 0.625, 0.1374], ["P", 0.875, 0.875, 0.1374], ["In", 0.9991, 0.0007, 0.0937], ["In", 0.2554, 0.2438, 0.0926], ["In", 0.0046, 0.4969, 0.0917], ["In", 0.2532, 0.7481, 0.0914], ["In", 0.5061, 0.9938, 0.0876], ["In", 0.753, 0.2468, 0.0904], ["In", 0.5052, 0.4969, 0.0917], ["In", 0.7407, 0.7598, 0.091], ["P", 0.1393, 0.3747, 0.0469], ["P", 0.3713, 0.1227, 0.042], ["P", 0.1311, 0.8849, 0.0491], ["P", 0.3812, 0.6251, 0.0451], ["P", 0.6419, 0.3865, 0.0463], ["P", 0.8889, 0.1253, 0.0457], ["P", 0.6446, 0.8882, 0.0381], ["P", 0.8799, 0.6343, 0.0493], ["In", 0.0181, 0.2575, 0.9986], ["In", 0.2148, 0.0269, 0.9968], ["In", 0.9956, 0.7701, 0.0068], ["In", 0.2835, 0.4773, 0.0012], ["In", 0.5124, 0.2541, 0.0065], ["In", 0.8341, 0.0248, 0.9773], ["In", 0.5072, 0.7578, 0.0019], ["In", 0.7649, 0.5382, 0.9949], ["O", 0.8049, 0.0519, 0.608], ["O", 0.3985, 0.8479, 0.9655], ["Hf", 0.5507, 0.4853, 0.9398], ["O", 0.7529, 0.7265, 0.7406], ["O", 0.5442, 0.4204, 0.8015], ["O", 0.5605, 0.5684, 0.7264], ["O", 0.1925, 0.4895, 0.9467], ["O", 0.1215, 0.9196, 0.5041], ["Hf", 0.0262, 0.5542, 0.9286], ["O", 0.289, 0.0787, 0.9059], ["O", 0.4316, 0.3288, 0.5661], ["O", 0.3786, 0.3976, 0.7399], ["O", 0.0553, 0.68, 0.5973], ["O", 0.0617, 0.4196, 0.6771], ["O", 0.387, 0.9927, 0.8209], ["Y", 0.5018, 0.1667, 0.6485], ["O", 0.412, 0.7965, 0.8716], ["Hf", 0.47, 0.4474, 0.6074], ["O", 0.5924, 0.3212, 0.6317], ["O", 0.9275, 0.3044, 0.7658], ["Y", 0.6601, 0.9311, 0.612], ["O", 0.7291, 0.2222, 0.5173], ["O", 0.4559, 0.8953, 0.6162], ["O", 0.9991, 0.9996, 0.888], ["O", 0.9625, 0.0891, 0.5142], ["O", 0.2351, 0.5373, 0.6958], ["Y", 0.3319, 0.0383, 0.7465], ["Hf", 0.0555, 0.8401, 0.9133], ["Hf", 0.3384, 0.9068, 0.9142], ["Hf", 0.7792, 0.222, 0.7676], ["O", 0.9942, 0.252, 0.8855], ["O", 0.2101, 0.9804, 0.5973], ["O", 0.2285, 0.1408, 0.5286], ["O", 0.1234, 0.5418, 0.8752], ["O", 0.4227, 0.5561, 0.9076], ["O", 0.8059, 0.6102, 0.5431], ["Y", 0.2621, 0.3719, 0.8], ["O", 0.2812, 0.1781, 0.7021], ["O", 0.083, 0.4243, 0.5898], ["Hf", 0.5103, 0.294, 0.7592], ["O", 0.1698, 0.7049, 0.8055], ["Y", 0.8595, 0.1698, 0.561], ["Hf", 0.6341, 0.6719, 0.635], ["O", 0.6734, 0.3308, 0.7297], ["O", 0.4397, 0.7669, 0.7985], ["O", 0.2938, 0.3234, 0.8698], ["Hf", 0.8479, 0.3283, 0.9264], ["O", 0.5605, 0.7718, 0.6807], ["Hf", 0.3534, 0.1506, 0.8535], ["O", 0.218, 0.711, 0.5201], ["O", 0.8608, 0.8944, 0.823], ["Hf", 0.7598, 0.7742, 0.8009], ["O", 0.6257, 0.759, 0.5786], ["O", 0.4679, 0.9139, 0.7262], ["O", 0.434, 0.3957, 0.9724], ["Hf", 0.5416, 0.8976, 0.8426], ["Hf", 0.6434, 0.6317, 0.5388], ["O", 0.6399, 0.0258, 0.6703], ["Y", 0.3005, 0.5496, 0.5205], ["O", 0.898, 0.8327, 0.4856], ["O", 0.968, 0.4122, 0.9618], ["O", 0.0424, 0.5714, 0.5079], ["Hf", 0.4093, 0.5406, 0.6999], ["Y", 0.3865, 0.0039, 0.5639], ["O", 0.5898, 0.1569, 0.9632], ["O", 0.2932, 0.967, 0.6812], ["O", 0.6622, 0.7726, 0.8578], ["Hf", 0.9344, 0.3302, 0.8332], ["O", 0.0306, 0.7602, 0.6897], ["O", 0.7643, 0.0215, 0.9181], ["O", 0.0789, 0.7004, 0.9545], ["O", 0.6095, 0.5326, 0.5887], ["O", 0.0513, 0.4379, 0.8103], ["O", 0.3085, 0.5062, 0.5866], ["Hf", 0.0932, 0.0314, 0.5505], ["O", 0.6646, 0.0209, 0.8484], ["Y", 0.2473, 0.2948, 0.5714], ["Y", 0.5666, 0.2211, 0.5456], ["O", 0.773, 0.3786, 0.8139], ["O", 0.8637, 0.1622, 0.8209], ["Y", 0.0311, 0.753, 0.5325], ["Hf", 0.283, 0.8285, 0.8185], ["Hf", 0.2118, 0.0901, 0.6494], ["Hf", 0.6133, 0.0085, 0.7294], ["Hf", 0.0106, 0.3101, 0.6288], ["O", 0.3766, 0.7018, 0.7215], ["O", 0.0057, 0.9029, 0.5754], ["O", 0.8581, 0.6076, 0.9432], ["Hf", 0.2781, 0.4778, 0.8908], ["O", 0.8871, 0.2471, 0.6705], ["O", 0.6267, 0.2113, 0.7978], ["O", 0.6285, 0.8861, 0.7794], ["O", 0.5096, 0.142, 0.7252], ["O", 0.1803, 0.9208, 0.9463], ["O", 0.1975, 0.8554, 0.8732], ["O", 0.898, 0.3828, 0.4908], ["Hf", 0.2373, 0.3456, 0.6935], ["O", 0.3886, 0.8974, 0.5006], ["O", 0.1782, 0.2653, 0.6408], ["O", 0.7333, 0.2464, 0.8873], ["O", 0.7622, 0.7923, 0.6467], ["O", 0.3469, 0.1465, 0.6121], ["O", 0.3788, 0.2207, 0.7931], ["O", 0.7762, 0.0782, 0.7351], ["O", 0.9392, 0.8846, 0.9612], ["Hf", 0.3921, 0.831, 0.6675], ["Hf", 0.0381, 0.6124, 0.8242], ["O", 0.5614, 0.0863, 0.5903], ["Hf", 0.5415, 0.7409, 0.7453], ["O", 0.5102, 0.2255, 0.8739], ["O", 0.8828, 0.1949, 0.9593], ["O", 0.8964, 0.454, 0.8801], ["Hf", 0.1118, 0.1258, 0.897], ["O", 0.1547, 0.343, 0.7469], ["O", 0.6231, 0.6501, 0.7961], ["Y", 0.8723, 0.0672, 0.6697], ["Y", 0.928, 0.4799, 0.5496], ["O", 0.6036, 0.6176, 0.971], ["O", 0.4791, 0.1053, 0.5105], ["O", 0.7104, 0.4111, 0.9511], ["O", 0.2515, 0.3749, 0.5083], ["Y", 0.7511, 0.3814, 0.6616], ["O", 0.749, 0.5633, 0.654], ["O", 0.2489, 0.7459, 0.6514], ["O", 0.0381, 0.5978, 0.7565], ["O", 0.8573, 0.6341, 0.8163], ["O", 0.853, 0.4918, 0.7188], ["O", 0.649, 0.6609, 0.4765], ["O", 0.4883, 0.5501, 0.5161], ["O", 0.2322, 0.8889, 0.7642], ["O", 0.3854, 0.3899, 0.6601], ["Y", 0.7868, 0.6173, 0.8825], ["Y", 0.091, 0.845, 0.6317], ["O", 0.184, 0.1514, 0.8412], ["O", 0.3258, 0.5264, 0.8318], ["O", 0.9808, 0.7013, 0.8801], ["Hf", 0.836, 0.0265, 0.8577], ["Hf", 0.6275, 0.3328, 0.8469], ["Y", 0.173, 0.7144, 0.7296], ["Y", 0.7098, 0.5119, 0.7637], ["Y", 0.171, 0.5699, 0.627], ["Hf", 0.0081, 0.4383, 0.7385], ["O", 0.053, 0.0282, 0.6626], ["O", 0.4938, 0.9885, 0.8963], ["O", 0.0386, 0.1767, 0.5881], ["O", 0.624, 0.4929, 0.879], ["Hf", 0.615, 0.1091, 0.907], ["O", 0.862, 0.3462, 0.5969], ["O", 0.1249, 0.1529, 0.9621], ["Y", 0.4862, 0.616, 0.8423], ["Y", 0.8626, 0.6821, 0.6899], ["O", 0.4697, 0.5959, 0.6451]]}, "structure_after_r2scan": {"lattice_angstrom": [[11.81, 0.0, 0.0], [0.0, 11.81, 0.0], [0.0, 0.0, 32.232]], "sites_fractional": [["In", 0.9728, 0.9682, 0.462], ["In", 0.2721, 0.2011, 0.4775], ["In", 0.9994, 0.4725, 0.4544], ["In", 0.2483, 0.8169, 0.4711], ["In", 0.4745, 0.991, 0.4568], ["In", 0.7826, 0.2699, 0.4593], ["In", 0.5194, 0.5378, 0.4499], ["In", 0.7661, 0.748, 0.4506], ["P", 0.1421, 0.3556, 0.4162], ["P", 0.3611, 0.121, 0.4104], ["P", 0.1196, 0.8766, 0.411], ["P", 0.3589, 0.6417, 0.4162], ["P", 0.6269, 0.3743, 0.416], ["P", 0.8796, 0.1231, 0.414], ["P", 0.6268, 0.8841, 0.4147], ["P", 0.8813, 0.6098, 0.4093], ["In", 0.006, 0.2519, 0.3679], ["In", 0.2419, 0.9949, 0.3643], ["In", 0.0009, 0.7455, 0.366], ["In", 0.248, 0.4987, 0.3692], ["In", 0.4984, 0.2501, 0.3678], ["In", 0.7512, 0.0059, 0.3668], ["In", 0.4977, 0.7513, 0.3685], ["In", 0.7469, 0.4953, 0.3652], ["P", 0.125, 0.125, 0.3206], ["P", 0.375, 0.375, 0.3206], ["P", 0.125, 0.625, 0.3206], ["P", 0.375, 0.875, 0.3206], ["P", 0.625, 0.125, 0.3206], ["P", 0.875, 0.375, 0.3206], ["P", 0.625, 0.625, 0.3206], ["P", 0.875, 0.875, 0.3206], ["In", 0.0, 0.0, 0.2748], ["In", 0.25, 0.25, 0.2748], ["In", 0.0, 0.5, 0.2748], ["In", 0.25, 0.75, 0.2748], ["In", 0.5, 0.0, 0.2748], ["In", 0.75, 0.25, 0.2748], ["In", 0.5, 0.5, 0.2748], ["In", 0.75, 0.75, 0.2748], ["P", 0.125, 0.375, 0.229], ["P", 0.375, 0.125, 0.229], ["P", 0.125, 0.875, 0.229], ["P", 0.375, 0.625, 0.229], ["P", 0.625, 0.375, 0.229], ["P", 0.875, 0.125, 0.229], ["P", 0.625, 0.875, 0.229], ["P", 0.875, 0.625, 0.229], ["In", 0.0, 0.25, 0.1832], ["In", 0.25, 0.0, 0.1832], ["In", 0.0, 0.75, 0.1832], ["In", 0.25, 0.5, 0.1832], ["In", 0.5, 0.25, 0.1832], ["In", 0.75, 0.0, 0.1832], ["In", 0.5, 0.75, 0.1832], ["In", 0.75, 0.5, 0.1832], ["P", 0.125, 0.125, 0.1374], ["P", 0.375, 0.375, 0.1374], ["P", 0.125, 0.625, 0.1374], ["P", 0.375, 0.875, 0.1374], ["P", 0.625, 0.125, 0.1374], ["P", 0.875, 0.375, 0.1374], ["P", 0.625, 0.625, 0.1374], ["P", 0.875, 0.875, 0.1374], ["In", 0.9972, 0.0025, 0.0941], ["In", 0.2539, 0.2438, 0.092], ["In", 0.0022, 0.4983, 0.0915], ["In", 0.2519, 0.7495, 0.0917], ["In", 0.5049, 0.994, 0.0871], ["In", 0.7519, 0.248, 0.0905], ["In", 0.5036, 0.4978, 0.0916], ["In", 0.7408, 0.7597, 0.091], ["P", 0.1316, 0.3711, 0.0465], ["P", 0.3655, 0.119, 0.0407], ["P", 0.128, 0.8859, 0.0494], ["P", 0.3791, 0.6265, 0.0451], ["P", 0.6371, 0.3842, 0.0452], ["P", 0.8842, 0.1245, 0.0456], ["P", 0.6452, 0.8894, 0.0374], ["P", 0.8728, 0.6306, 0.0481], ["In", 0.0076, 0.2564, 0.9967], ["In", 0.2049, 0.0255, 0.9951], ["In", 0.987, 0.7747, 0.0085], ["In", 0.2749, 0.4785, 0.0033], ["In", 0.5055, 0.2519, 0.0057], ["In", 0.8253, 0.0255, 0.977], ["In", 0.5085, 0.7556, 0.0019], ["In", 0.7506, 0.5335, 0.9942], ["O", 0.7816, 0.0418, 0.6041], ["O", 0.4086, 0.8428, 0.9619], ["Hf", 0.5317, 0.4832, 0.9382], ["O", 0.7379, 0.7081, 0.7407], ["O", 0.5211, 0.4107, 0.7996], ["O", 0.5283, 0.5569, 0.7287], ["O", 0.1755, 0.4956, 0.951], ["O", 0.114, 0.9125, 0.5047], ["Hf", 0.0104, 0.5589, 0.9311], ["O", 0.2732, 0.0614, 0.9023], ["O", 0.4235, 0.2953, 0.5783], ["O", 0.368, 0.3684, 0.7283], ["O", 0.0391, 0.6496, 0.5936], ["O", 0.0421, 0.3971, 0.6789], ["O", 0.382, 0.971, 0.8152], ["Y", 0.4894, 0.1598, 0.6406], ["O", 0.4065, 0.7914, 0.8683], ["Hf", 0.4496, 0.4428, 0.6074], ["O", 0.5607, 0.3309, 0.6432], ["O", 0.9049, 0.2945, 0.7644], ["Y", 0.6386, 0.9207, 0.6066], ["O", 0.7097, 0.2111, 0.5136], ["O", 0.4404, 0.8878, 0.6152], ["O", 0.998, 0.9993, 0.8864], ["O", 0.9427, 0.0731, 0.5149], ["O", 0.2056, 0.5308, 0.7022], ["Y", 0.3089, 0.0154, 0.7465], ["Hf", 0.0478, 0.8411, 0.9138], ["Hf", 0.3295, 0.8933, 0.9136], ["Hf", 0.7577, 0.2077, 0.7654], ["O", 0.9725, 0.2442, 0.8825], ["O", 0.1891, 0.9613, 0.5986], ["O", 0.2155, 0.1207, 0.5352], ["O", 0.1009, 0.527, 0.8777], ["O", 0.3991, 0.5388, 0.9046], ["O", 0.7902, 0.5893, 0.5397], ["Y", 0.2124, 0.3171, 0.8098], ["O", 0.2452, 0.154, 0.706], ["O", 0.0767, 0.4011, 0.5914], ["Hf", 0.4887, 0.2794, 0.7576], ["O", 0.1544, 0.6836, 0.8084], ["Y", 0.8387, 0.1637, 0.5589], ["Hf", 0.6164, 0.6645, 0.6344], ["O", 0.6553, 0.3197, 0.7299], ["O", 0.3978, 0.7147, 0.7942], ["O", 0.2169, 0.2953, 0.8864], ["Hf", 0.8304, 0.3267, 0.9257], ["O", 0.5432, 0.7597, 0.6813], ["Hf", 0.3593, 0.1122, 0.851], ["O", 0.2147, 0.7033, 0.517], ["O", 0.848, 0.888, 0.8197], ["Hf", 0.746, 0.7631, 0.8], ["O", 0.6124, 0.746, 0.5765], ["O", 0.4458, 0.898, 0.7257], ["O", 0.4215, 0.3926, 0.9729], ["Hf", 0.5411, 0.8865, 0.8429], ["Hf", 0.6291, 0.6159, 0.5375], ["O", 0.6164, 0.0174, 0.6654], ["Y", 0.2805, 0.5323, 0.5152], ["O", 0.8966, 0.8182, 0.4839], ["O", 0.9502, 0.4106, 0.9613], ["O", 0.0513, 0.5504, 0.5085], ["Hf", 0.3789, 0.5279, 0.6988], ["Y", 0.3596, 0.9944, 0.5639], ["O", 0.5794, 0.1528, 0.9614], ["O", 0.2627, 0.9364, 0.6828], ["O", 0.6615, 0.7698, 0.8584], ["Hf", 0.9042, 0.3222, 0.8323], ["O", 0.0177, 0.7355, 0.6874], ["O", 0.7556, 0.016, 0.9174], ["O", 0.0648, 0.7016, 0.9565], ["O", 0.5895, 0.5226, 0.5881], ["O", 0.0268, 0.4243, 0.8113], ["O", 0.2989, 0.4982, 0.5799], ["Hf", 0.0714, 0.0164, 0.5525], ["O", 0.6575, 0.012, 0.8489], ["Y", 0.2333, 0.2806, 0.5764], ["Y", 0.5415, 0.2201, 0.5362], ["O", 0.7479, 0.3712, 0.811], ["O", 0.8438, 0.1515, 0.8192], ["Y", 0.029, 0.7385, 0.5294], ["Hf", 0.269, 0.8062, 0.8193], ["Hf", 0.1864, 0.0651, 0.6522], ["Hf", 0.5889, 0.9932, 0.7244], ["Hf", 0.9893, 0.2918, 0.6298], ["O", 0.3518, 0.6935, 0.7163], ["O", 0.9911, 0.8788, 0.5739], ["O", 0.8409, 0.605, 0.9431], ["Hf", 0.2481, 0.4564, 0.895], ["O", 0.8614, 0.2277, 0.6689], ["O", 0.6085, 0.2001, 0.7972], ["O", 0.6032, 0.8694, 0.7799], ["O", 0.4887, 0.127, 0.7232], ["O", 0.1792, 0.9055, 0.9484], ["O", 0.19, 0.8351, 0.875], ["O", 0.8936, 0.3711, 0.4931], ["Hf", 0.2126, 0.3229, 0.695], ["O", 0.3827, 0.8987, 0.4999], ["O", 0.1505, 0.2363, 0.6434], ["O", 0.7155, 0.2419, 0.886], ["O", 0.7435, 0.7857, 0.6461], ["O", 0.3245, 0.1241, 0.6171], ["O", 0.3669, 0.2095, 0.7954], ["O", 0.75, 0.0631, 0.7328], ["O", 0.9339, 0.8891, 0.9622], ["Hf", 0.3717, 0.813, 0.6651], ["Hf", 0.0178, 0.5993, 0.8267], ["O", 0.5404, 0.0793, 0.5804], ["Hf", 0.5132, 0.7259, 0.7459], ["O", 0.4912, 0.2165, 0.8726], ["O", 0.8678, 0.1947, 0.959], ["O", 0.8682, 0.4457, 0.8783], ["Hf", 0.1125, 0.1429, 0.8944], ["O", 0.1365, 0.3327, 0.7496], ["O", 0.605, 0.6412, 0.7979], ["Y", 0.8467, 0.0472, 0.6666], ["Y", 0.9267, 0.4744, 0.552], ["O", 0.5903, 0.6162, 0.9676], ["O", 0.4351, 0.1234, 0.5007], ["O", 0.6917, 0.4088, 0.9488], ["O", 0.2575, 0.3464, 0.5116], ["Y", 0.7327, 0.3734, 0.6641], ["O", 0.7283, 0.5555, 0.6537], ["O", 0.2389, 0.7248, 0.6422], ["O", 0.0102, 0.5895, 0.7594], ["O", 0.8396, 0.6271, 0.819], ["O", 0.8348, 0.48, 0.7175], ["O", 0.6315, 0.6586, 0.4761], ["O", 0.4776, 0.5232, 0.5133], ["O", 0.2097, 0.8706, 0.7669], ["O", 0.3199, 0.4028, 0.6517], ["Y", 0.7628, 0.6104, 0.8832], ["Y", 0.0753, 0.8198, 0.6299], ["O", 0.1864, 0.1377, 0.835], ["O", 0.2985, 0.4677, 0.8341], ["O", 0.9713, 0.6972, 0.8818], ["Hf", 0.8333, 0.0166, 0.8569], ["Hf", 0.6075, 0.3232, 0.8449], ["Y", 0.151, 0.698, 0.733], ["Y", 0.6866, 0.5038, 0.7624], ["Y", 0.1653, 0.5499, 0.6265], ["Hf", 0.9904, 0.4285, 0.7399], ["O", 0.0262, 0.002, 0.6613], ["O", 0.474, 0.9935, 0.8904], ["O", 0.0117, 0.1584, 0.5889], ["O", 0.6011, 0.4821, 0.8767], ["Hf", 0.6077, 0.1046, 0.9057], ["O", 0.8475, 0.3403, 0.5963], ["O", 0.1152, 0.1495, 0.9598], ["Y", 0.456, 0.5725, 0.8362], ["Y", 0.8454, 0.6689, 0.6891], ["O", 0.4536, 0.5846, 0.6464]]}, "definitions": "The barrier for holes is the channel's valence edge less the insulator's, and that for electrons is the insulator's conduction edge less the channel's. By our own rule, the glass's valence edge passes over one filled level for every 20 anions, which in oxides usually puts it 0.2 to 0.7 eV under the highest, and with nitrogen can put it further. Its conduction edge passes over up to as many empty levels that are spread over fewer than ten atoms.", "run_times": ["r²SCAN and HSE06 on the channel's crystal in our DFT code (8 atoms): 28 s on 16 vCPUs (AMD EPYC).", "melt, quench and vibrations of the glass with PET-MAD, 6 runs (98 atoms): 840 to 2,574 s each on 4 vCPUs (AMD EPYC, Intel Xeon).", "r²SCAN relaxation of the glass in our DFT code, 6 runs (98 atoms): 110 to 1,325 s each on 16 vCPUs (AMD EPYC, Intel Xeon).", "levels of the glass in our DFT code, once with HSE06 and twice with dielectric-dependent PBE0, 6 runs (98 atoms): 412 to 1,794 s each on 16 vCPUs (AMD EPYC, Intel Xeon).", "melt and quench of the insulator on the channel with PET-MAD, 10 runs (240 atoms): 470 to 1,555 s each on 16 vCPUs (AMD EPYC, Intel Xeon).", "r²SCAN relaxation of the stack in our DFT code, 10 runs (240 atoms): 395 to 1,378 s each on 16 vCPUs (AMD EPYC, Intel Xeon)."]}